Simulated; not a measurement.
{"series": "Scattering at the faces of Mo (bcc), with one adsorbed Mo in the cell", "what_changes": "the face", "about": "These values are gathered from the members' own records, and the series may have further members that aren't given here. A pair of members is compared in the methods that have both. The methods disagree on it if two put it in opposite orders, each by more than any stated margin, and it's otherwise too close to tell if one is within that margin. Signs are counted likewise. A percentage is null where the mean size is within the margin. Agreement between methods doesn't show that they're right.", "quantities": [{"quantity": "the defect's cross-section, in Å²", "methods_and_checks": ["Plane-wave PAW DFT in the DFT code gave the probabilities with which the face reflects each Bloch state at the Fermi level of a half-infinite crystal into each other one. Boltzmann's equation then gave what that costs a current along the face, with the crystal's own band velocities and one mean free path for all states. Nothing is fitted. Structures were relaxed in r²SCAN (with rVV10 under a sheet), in cells about 1 nm wide, but for steps and ordered layers. A learned potential first relaxed any defects and roughness, and annealed or melted any cover that was laid at random, which may have ordered. All methods share those structures. Faces and their endings were chosen by their geometry, and not by their energies. drift_lost is 0 for a face that keeps every electron's velocity along it, and 1 for a diffuse one, and it passes 1 where electrons are turned back. One minus it is the specularity that gives a thick film the same resistivity under Fuchs' boundary condition on this crystal's own Fermi surface. That isn't the one that the free-electron formula would fit, nor the share that keeps its wavevector. The added resistivity times the thickness is for one such face on a film that is much thicker than the mean free path, and doesn't depend on that path. Both are means over the current's directions in the face, unless one is named. A point defect's cross-section is the rise in drift_lost over the flat bare face's, times the area for each defect. The atoms are frozen. Left out are roughness on scales beyond the cell, any conduction by surface states or by a covering layer itself, collisions while an electron lingers at the face, and a thin film's own quantised bands. This method missed its lab check. The main method differed from 14 measured rises in resistivity of thin single-crystal films, of 6 elemental metals, by a factor of 1.8 on average (all too low), with a guessed roughness or cover and the other face diffuse. In the one magnet it was over fourfold too low. It differed from 12 measured effects of covering or roughening a face by a factor of 2.0 on average, and on differences between one metal's covers did hardly better than predicting none. Nearly all of those measurements are from one laboratory. No compound has a firm check. Earlier calculations of scattering at faces missed too. For adsorbates in eight small cells, a cutoff of 570 eV, a thicker slab and a denser self-consistent mesh each moved drift_lost by at most 1.5%, four times the summed k-points by at most 3% (but one bare face's by 7%), and a deeper and finer relaxation by at most 6%. Cells 1.5 times as wide moved it by at most 3% for four rough faces and by +13% for an oxidised one, and raised four lone adsorbates' cross-sections by 0 to 23%. A smearing of 0.2 eV can itself change a face's reflections. Quantum wave packets, in tight-binding models fitted to DFT, were run on wide unrelaxed films 4 to 10 nm thick, with a lifetime of 15 fs. Their rise over the bulk's resistivity was the following multiple of this model's for the same finite film: 1.07 to 1.4 for rough Cu(111) and Cu(100), 1.4 to 1.6 for rough Rh(111), 1.6 to 2.4 for rough Mo(100), 0.8 to 0.9 for flat Cu(111), 1.2 to 1.3 for flat Rh(111), and 1.6 to 1.9 for flat Mo(100). On flat Cu(100) they gave a rise of 2 to 4%, where this model gives under 0.5%."], "members": [{"member": "Mo(110)", "note": "It has one in each 112 Å².", "r²SCAN": 36.7, "PBEsol": 36.8, "LAK": 38.1}, {"member": "Mo(100)", "note": "It has one in each 159 Å². In this cell the flat bare face is reconstructed, with its outermost atoms 0.25 Å rms off the crystal's period. It may differ in another cell or when warm.", "r²SCAN": 14.9, "PBEsol": 14.6, "LAK": 15.6}, {"member": "Mo(211)", "note": "It has one in each 146 Å².", "r²SCAN": 33.3, "PBEsol": 30.2, "LAK": 35.8}], "agreement": {"margin": 1.5, "all methods": {"on_each_member's_sign": {"agree": 3, "disagree": 0}, "on_each_pair's_order": {"agree": 3, "disagree": 0}}, "PBEsol against r²SCAN": {"on_each_member's_sign": {"agree": 3, "disagree": 0}, "on_each_pair's_order": {"agree": 3, "disagree": 0}, "mean_difference": -1.1, "mean_absolute_difference_as_percent_of_the_mean_size": 4.1, "mean_absolute_difference_in_changes_between_members_as_percent_of_their_mean_size": 14.7}, "LAK against r²SCAN": {"on_each_member's_sign": {"agree": 3, "disagree": 0}, "on_each_pair's_order": {"agree": 3, "disagree": 0}, "mean_difference": 1.53, "mean_absolute_difference_as_percent_of_the_mean_size": 5.4, "mean_absolute_difference_in_changes_between_members_as_percent_of_their_mean_size": 8.3}}}, {"quantity": "the rise in resistivity times thickness for one defect on each nm², in µΩ cm nm", "methods_and_checks": ["Plane-wave PAW DFT in the DFT code gave the probabilities with which the face reflects each Bloch state at the Fermi level of a half-infinite crystal into each other one. Boltzmann's equation then gave what that costs a current along the face, with the crystal's own band velocities and one mean free path for all states. Nothing is fitted. Structures were relaxed in r²SCAN (with rVV10 under a sheet), in cells about 1 nm wide, but for steps and ordered layers. A learned potential first relaxed any defects and roughness, and annealed or melted any cover that was laid at random, which may have ordered. All methods share those structures. Faces and their endings were chosen by their geometry, and not by their energies. drift_lost is 0 for a face that keeps every electron's velocity along it, and 1 for a diffuse one, and it passes 1 where electrons are turned back. One minus it is the specularity that gives a thick film the same resistivity under Fuchs' boundary condition on this crystal's own Fermi surface. That isn't the one that the free-electron formula would fit, nor the share that keeps its wavevector. The added resistivity times the thickness is for one such face on a film that is much thicker than the mean free path, and doesn't depend on that path. Both are means over the current's directions in the face, unless one is named. A point defect's cross-section is the rise in drift_lost over the flat bare face's, times the area for each defect. The atoms are frozen. Left out are roughness on scales beyond the cell, any conduction by surface states or by a covering layer itself, collisions while an electron lingers at the face, and a thin film's own quantised bands. This method missed its lab check. The main method differed from 14 measured rises in resistivity of thin single-crystal films, of 6 elemental metals, by a factor of 1.8 on average (all too low), with a guessed roughness or cover and the other face diffuse. In the one magnet it was over fourfold too low. It differed from 12 measured effects of covering or roughening a face by a factor of 2.0 on average, and on differences between one metal's covers did hardly better than predicting none. Nearly all of those measurements are from one laboratory. No compound has a firm check. Earlier calculations of scattering at faces missed too. For adsorbates in eight small cells, a cutoff of 570 eV, a thicker slab and a denser self-consistent mesh each moved drift_lost by at most 1.5%, four times the summed k-points by at most 3% (but one bare face's by 7%), and a deeper and finer relaxation by at most 6%. Cells 1.5 times as wide moved it by at most 3% for four rough faces and by +13% for an oxidised one, and raised four lone adsorbates' cross-sections by 0 to 23%. A smearing of 0.2 eV can itself change a face's reflections. Quantum wave packets, in tight-binding models fitted to DFT, were run on wide unrelaxed films 4 to 10 nm thick, with a lifetime of 15 fs. Their rise over the bulk's resistivity was the following multiple of this model's for the same finite film: 1.07 to 1.4 for rough Cu(111) and Cu(100), 1.4 to 1.6 for rough Rh(111), 1.6 to 2.4 for rough Mo(100), 0.8 to 0.9 for flat Cu(111), 1.2 to 1.3 for flat Rh(111), and 1.6 to 1.9 for flat Mo(100). On flat Cu(100) they gave a rise of 2 to 4%, where this model gives under 0.5%."], "members": [{"member": "Mo(110)", "note": "It has one in each 112 Å².", "r²SCAN": 3.86, "PBEsol": 3.77, "LAK": 4.14}, {"member": "Mo(100)", "note": "It has one in each 159 Å². In this cell the flat bare face is reconstructed, with its outermost atoms 0.25 Å rms off the crystal's period. It may differ in another cell or when warm.", "r²SCAN": 1.91, "PBEsol": 1.78, "LAK": 2.1}, {"member": "Mo(211)", "note": "It has one in each 146 Å².", "r²SCAN": 3.82, "PBEsol": 3.37, "LAK": 4.25}], "agreement": {"margin": 0.2, "all methods": {"on_each_member's_sign": {"agree": 3, "disagree": 0}, "on_each_pair's_order": {"agree": 2, "disagree": 0, "too_close_to_tell": 1}}, "PBEsol against r²SCAN": {"on_each_member's_sign": {"agree": 3, "disagree": 0}, "on_each_pair's_order": {"agree": 2, "disagree": 0, "too_close_to_tell": 1}, "mean_difference": -0.223, "mean_absolute_difference_as_percent_of_the_mean_size": 7.0, "mean_absolute_difference_in_changes_between_members_as_percent_of_their_mean_size": 18.5}, "LAK against r²SCAN": {"on_each_member's_sign": {"agree": 3, "disagree": 0}, "on_each_pair's_order": {"agree": 2, "disagree": 0, "too_close_to_tell": 1}, "mean_difference": 0.3, "mean_absolute_difference_as_percent_of_the_mean_size": 9.4, "mean_absolute_difference_in_changes_between_members_as_percent_of_their_mean_size": 12.3}}}]}